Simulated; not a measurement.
{"formula": "Sc8Ti", "space_group": "I4/mmm", "property": "optical response and colour of a metal", "method": {"name": "r²SCAN", "program": "dft", "known_error": "In our tests on 21 metals, its reflectance near 633 nm missed the measured one by 4 percentage points in the median, but by 19 to 28 in copper, TiN and AuAl₂, and in an earlier test by 38 in VN."}, "notes": ["The spectrum is that of independent particles, without local fields or spin–orbit coupling. The free electrons' damping isn't calculated, but taken as 0.1 eV. The transitions between bands are smeared by 0.1 eV, and their lifetimes, which would smooth peaks and dips, are left out.", "A reflectance is a flat surface's at normal incidence, and the colour is that of its mirror reflection in daylight. They and ε are means over polarisations. The film is free-standing and has that mean ε, and the sunlight is AM1.5G. The sphere is far smaller than the wavelength, and a value for a range is a mean over photon energy.", "These are the figures of the magnetic order that is given, and can change much with that order. The plasma energy and colour can be far off if the moments are false.", "The lowest plasmon is taken as the first energy at which ε₁ rises through zero with an ε₂ under 2, or under 5 if that zero is sharp. The strongest peak of energy loss can lie far higher.", "The remaining notes are on the crystal's structure and ground state.", "r²SCAN can give a metal moments that are too large, or that the real one lacks, and can choose the wrong order."], "structure": {"cell": {"a": 9.683, "c": 4.664}, "sites": [["Sc", "8h", 0.337, 0.337, 0], ["Sc", "8i", 0.3318, 0, 0], ["Ti", "2a", 0, 0, 0]], "relaxed_in": "r²SCAN", "starting_structure": "a calculated one from the Alexandria database"}, "values": {"unscreened_plasma_energy_of_free_electrons_eV": 2.06, "least_unscreened_plasma_energy_over_polarisations_eV": 2.0, "polarisation_of_plasmon_and_onset": "none, as they are those of the mean ε", "lowest_plasmon_eV": 7.04, "interband_onset_eV": null, "reflectance_percent": {"450 nm": 43, "550 nm": 47, "633 nm": 50, "650 nm": 51}, "permittivity_at_633_nm": {"ε1": -2.0, "ε2": 13}, "interband_ε2": {"0.5 eV": 67, "0.75 eV": 43, "1 eV": 29, "1.25 eV": 24, "1.5 eV": 19, "2 eV": 13, "3 eV": 10, "5 eV": 3.0}, "plasmonic_quality_−ε1/ε2_at_633_nm": 0.15, "colour_CIELAB": {"L*": 75, "a*": 1, "b*": 4, "C*": 5}, "sunlight_absorbed_by_an_opaque_piece_percent": 46, "daylight_through_a_10_nm_film_percent": 35, "width_of_hyperbolic_range_eV": 0.0, "absorption_of_a_small_sphere_in_water_um2_per_um3": {"400 to 700 nm": 22, "700 to 1350 nm": 7.0}, "mean_interband_ε2_from_800_to_2500_nm": 33}, "ground_state": {"method": "r²SCAN", "program": "dft", "energy_above_hull_meV_per_atom": 104, "magnetic_order": "ferrimagnetic"}, "notes_on_the_results": {"notes": ["The free electrons' plasma energy is 2.06 eV (2.0 across c and 2.2 along c). The mean ε₁ first rises through zero at 3.19 eV, but with an ε₂ of 9.6 that is too damped to count as a plasmon. The lowest zero that is sharp, or has little loss, is the plasmon at 7.04 eV. By axis, the lowest plasmons are: 7.03 eV (a zero at 3.14 eV is too damped) across c and 7.05 eV (a zero at 3.30 eV is too damped) along c.", "Up to 8 eV, the mean ε₂ of the transitions between bands has local peaks of 6.9 at 6.4 eV and 6.0 at 7.4 eV. It is already over 1 at 0.3 eV, the lowest energy that is looked at, so no onset is given. A clear window, in which it stays under 1 just above the plasmon, is looked for only where the plasmon lies under 5 eV.", "Between 0.5 and 5 eV, a small sphere of it in water absorbs with its most prominent peak at 4.92 eV, where its cross-section for each volume is 153 μm² per μm³ and ε is −2.6 + 3.0i for the polarisation that absorbs most. The sphere's plasmon needs ε₁ near −3.5 and a small ε₂.", "From 3.14 eV to 3.30 eV, ε₁ is negative for one polarisation and positive for another, and that is the widest of several such stretches. But to count as hyperbolic it has to be larger in size than ε₂ in both, and no such range is 0.05 eV wide. Within that stretch it comes nearest at 3.24 eV, where ε is 0.54 + 10i across c and −0.54 + 8.9i along c."]}, "run_times": {"this_property": ["r²SCAN single point with independent-particle optics (9 atoms, 640 k-points, 160-point k-mesh for the optics, 159 bands, k·p interpolation between the k-points, spin-polarised): 84 s on 16 vCPUs (AMD EPYC)."]}}